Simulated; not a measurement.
{"formula": "WFePd14", "space_group": "P4/mmm", "property": "orbital make-up of the electronic states", "method": {"name": "r²SCAN, with Löwdin's projections of the states", "program": "our DFT code", "known_error": "In our tests on 61 crystals, our DFT code and VASP agreed within 0.05 eV on a centre and 1 point on a share nine times in ten, but another choice of orbitals often changes a share by 10 to 60% of itself, and typically moves a centre by 0.1 eV, or by 0.3 for an early metal's d and 0.7 for a metal's p."}, "notes": ["Our DFT code projects the states on free atoms' orbitals, made orthogonal by Löwdin's method, and our own script averages over energy, so counts and shares are approximate.", "A shell's centre is the mean energy of the middle 80% of its filled states, over all its element's atoms, and its marks are the means around their 10% and 90% points. Its count includes its share of the bonds, so a formally empty shell has one too.", "Energies are from the Fermi level, and states are counted down to −12 eV, or −17 for W 5d. A shell may have gaps between its marks, so its centre is a mean and needn't be a level. Weight in a distant band can pull a mark far out, and the centre too.", "Densities of states are of both spins, and are converged to about 5%, except beside narrow peaks and in dips. Those at the Fermi level are averaged over about 0.1 eV, so beside a steep edge they take in its tail.", "The rest of the states lies in shells that aren't named, such as most elements' outer s, or in no orbital, as between the atoms. Most metals' empty p shells aren't projected on, so their neighbours' counts and shares take in part of that weight.", "These states are calculated without spin–orbit coupling, which would split W 5d.", "The remaining notes are on the crystal's structure and ground state.", "r²SCAN puts the magnetic metals Cr, Fe and Co too low in energy beside many of their compounds, so one that has been made can seem unstable, most of all where that element is among its competing phases.", "r²SCAN can give a metal moments that are too large, or that the real one lacks, and can choose the wrong order."], "caution": "The crystal's structure or ground state is in some doubt; see the notes after the results.", "values": {"filled_shells": {"W 5d": {"electrons_per_atom": 4.6, "centre_eV": -3.57, "lower_mark_eV": -5.5, "upper_mark_eV": -0.8}, "Fe 3d": {"electrons_per_atom": 6.3, "centre_eV": -4.08, "lower_mark_eV": -5.5, "upper_mark_eV": -1.3}, "Pd 4d": {"electrons_per_atom": 9.3, "centre_eV": -2.8, "lower_mark_eV": -5.0, "upper_mark_eV": -0.7}}, "states_at_the_fermi_level_per_eV_per_atom": 0.89, "mean_states_per_eV_per_atom_in_ranges_from_the_fermi_level": {"−1.5 to 0 eV": 1.42, "−0.3 to 0 eV": 1.05, "0 to 0.3 eV": 0.72, "0 to 1.5 eV": 0.67}, "shares_at_the_fermi_level_percent": {"Pd 4d": 73, "W 5d": 7, "Fe 3d": 5, "the rest": 15}, "states_at_the_fermi_level_per_eV_per_atom_of_its_element": {"W 5d": 1.02, "Fe 3d": 0.65, "Pd 4d": 0.75}}, "structure": {"cell": {"a": 5.535, "c": 7.723}, "sites": [["W", "1a", 0, 0, 0], ["Fe", "1c", 0.5, 0.5, 0], ["Pd", "1b", 0, 0, 0.5], ["Pd", "1d", 0.5, 0.5, 0.5], ["Pd", "2e", 0, 0.5, 0.5], ["Pd", "2f", 0, 0.5, 0], ["Pd", "8r", 0.249, 0.249, 0.24]], "relaxed_in": "r²SCAN", "starting_structure": "a calculated one from the Alexandria database"}, "ground_state": {"method": "r²SCAN", "program": "our DFT code", "energy_above_hull_meV_per_atom": 31, "magnetic_order": "ferromagnetic", "kind_of_order_is_decided_in_this_method": false}, "notes_on_the_results": {"notes": ["Within 1.5 eV of the Fermi level the density of states, per eV and atom and averaged over about 0.1 eV, is highest (1.76) at the lower end of that range. Within 1.5 eV of the Fermi level it is lowest (0.44) at the upper end of that range.", "The remaining notes are on the crystal's structure and ground state.", "The magnetic order is undecided, since the lowest states are too close to rank with confidence."]}, "run_times": {"this_property": ["Our DFT code, r²SCAN single point with density of states (16 atoms, 245 k-points, 1,296-point k-mesh for the density of states, spin-polarised): 1.9 min on 16 vCPUs (Intel Xeon)."]}}